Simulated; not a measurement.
{"formula": "Li2CaZrCl8", "space_group": "P-1", "property": "electric field gradients and quadrupole couplings", "method": {"name": "r²SCAN+rVV10", "program": "dft", "known_error": "In our tests on 74 crystals, 83 quadrupole couplings of various elements lay typically 10% from the measured ones, and within 25% four times in five, though small ones can be far off."}, "notes": ["The gradients are for atoms at rest. Vzz is the tensor's principal value of largest size. A coupling is the size of eQVzz/h, for the isotope's tabulated quadrupole moment Q (Stone, IAEA, INDC(NDS)-0833, 2021). A site's number counts its element's sites in the structure's order.", "The remaining notes are on the crystal's structure and ground state.", "The gap of a halide in r²SCAN+rVV10 is typically 25 to 35% too narrow, by our tests."], "caution": "Some of these results are doubtful; see the notes after them.", "values": {"sites": {"Li": {"Vzz_1e21_V_per_m2": 0.08, "asymmetry": 0.28, "isotope": "7Li", "quadrupole_coupling_size_MHz": 0.077, "highest_NQR_line_MHz": 0.039}, "Ca": {"Vzz_1e21_V_per_m2": -2.9, "asymmetry": 0.84, "isotope": "43Ca", "quadrupole_coupling_size_MHz": 2.86, "highest_NQR_line_MHz": 0.566}, "Zr": {"Vzz_1e21_V_per_m2": 6.84, "asymmetry": 0.57, "isotope": "91Zr", "quadrupole_coupling_size_MHz": 29.1, "highest_NQR_line_MHz": 8.26}, "Cl1": {"Vzz_1e21_V_per_m2": -5.88, "asymmetry": 0.75, "Vzz_axis": "at 88° to its shortest bond (to Zr)", "isotope": "35Cl", "quadrupole_coupling_size_MHz": 11.6, "highest_NQR_line_MHz": 6.32}, "Cl2": {"Vzz_1e21_V_per_m2": 5.91, "asymmetry": 0.92, "Vzz_axis": "towards a neighbouring Zr", "isotope": "35Cl", "quadrupole_coupling_size_MHz": 11.7, "highest_NQR_line_MHz": 6.6}, "Cl3": {"Vzz_1e21_V_per_m2": 5.48, "asymmetry": 0.5, "Vzz_axis": "at 49° to its shortest bond (to Li)", "isotope": "35Cl", "quadrupole_coupling_size_MHz": 10.8, "highest_NQR_line_MHz": 5.64}, "Cl4": {"Vzz_1e21_V_per_m2": 2.76, "asymmetry": 0.74, "Vzz_axis": "at 48° to its shortest bond (to Li)", "isotope": "35Cl", "quadrupole_coupling_size_MHz": 5.45, "highest_NQR_line_MHz": 2.96}}}, "structure": {"cell": {"a": 6.342, "b": 6.386, "c": 7.908, "alpha": 72.54, "beta": 89.09, "gamma": 78.55}, "sites": [["Li", "2i", 0.4583, 0.3523, 0.184], ["Ca", "1a", 0, 0, 0], ["Zr", "1b", 0, 0, 0.5], ["Cl", "2i", 0.1219, 0.2246, 0.6697], ["Cl", "2i", 0.1013, 0.2531, 0.2111], ["Cl", "2i", 0.3588, 0.7615, 0.5361], ["Cl", "2i", 0.3924, 0.7404, 0.0608]], "relaxed_in": "r²SCAN+rVV10", "starting_structure": "a calculated one from the Alexandria database"}, "ground_state": {"method": "r²SCAN+rVV10", "program": "dft", "energy_above_hull_meV_per_atom": 48, "magnetic_order": "none"}, "notes_on_the_results": {"notes": ["By Löwdin's projections, Cl1's p orbital along the axis of Vzz holds 1.87 electrons, and the two across it 1.78 each on average; Cl2's p orbital along the axis of Vzz holds 1.76 electrons, and the two across it 1.87 each on average; Cl3's p orbital along the axis of Vzz holds 1.76 electrons, and the two across it 1.86 each on average. These counts move charge from anions to cations, so they compare only between sites with like neighbours, and to about 0.03 electron. In our tests an imbalance of under 0.2 electron followed the gradient poorly.", "Where the asymmetry is near 1, Vzz's sign and axis say little."]}, "run_times": {"this_property": ["r²SCAN+rVV10 single point with electric field gradients (12 atoms, 144 k-points): 11 s on 16 vCPUs (Intel Xeon).", "r²SCAN+rVV10 single point (12 atoms, 144 k-points): 21 s on 16 vCPUs (Intel Xeon).", "Together these used 8.5 vCPU-minutes."]}}